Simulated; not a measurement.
{"formula": "ZnS", "space_group": "P3m1", "property": "point defect", "of": {"defect": "S vacancy", "site": ["S", "1a", 0, 0, 0.3442]}, "method": {"name": "HSE06 supercell at one k-point, with the atoms held where r²SCAN left them after a search in PBEsol, and corrected for its size", "program": "VASP 6.6.1, with our DFT code for the band gap and the permittivities, and pydefect 0.10.1 for the correction", "known_error": "Seven anion vacancies' levels were 0.5 eV from measured ones on average."}, "notes": ["The remaining notes are on the crystal's structure and ground state.", "The gap in r²SCAN is typically 20 to 30% too narrow, by our tests."], "caution": "Some of these results are doubtful; see the notes after them.", "values": {"host_band_gap_eV": 3.38, "stable_charges": [2, 0, -2], "further_charges_may_be_stable": true, "transition_levels": [{"charges": "+2/0", "above_valence_band_eV": 1.57, "below_conduction_band_eV": 1.81}, {"charges": "0/-2", "above_valence_band_eV": 3.13, "below_conduction_band_eV": 0.26}]}, "structure": {"cell": {"a": 3.81, "c": 24.91}, "sites": [["Zn", "1a", 0, 0, 0], ["Zn", "1a", 0, 0, 0.2504], ["Zn", "1a", 0, 0, 0.6253], ["Zn", "1b", "1/3", "2/3", 0.1251], ["Zn", "1b", "1/3", "2/3", 0.3755], ["Zn", "1b", "1/3", "2/3", 0.7502], ["Zn", "1c", "2/3", "1/3", 0.5004], ["Zn", "1c", "2/3", "1/3", 0.8751], ["S", "1a", 0, 0, 0.0937], ["S", "1a", 0, 0, 0.3442], ["S", "1a", 0, 0, 0.719], ["S", "1b", "1/3", "2/3", 0.2189], ["S", "1b", "1/3", "2/3", 0.4691], ["S", "1b", "1/3", "2/3", 0.8439], ["S", "1c", "2/3", "1/3", 0.594], ["S", "1c", "2/3", "1/3", 0.9688]], "relaxed_in": "r²SCAN", "starting_structure": "a calculated one from the Materials Project"}, "ground_state": {"method": "r²SCAN", "program": "our DFT code", "energy_above_hull_meV_per_atom": 0, "magnetic_order": "none"}, "notes_on_the_results": {"notes": ["Charges from +2 to −2 were calculated, in a supercell of 112 atoms whose images lie 10.1 Å apart. There, at one mean-value k-point, away from Γ, VASP relaxed 15 defect structures with PBEsol, and then, with r²SCAN, the best at each charge that the defect held. A relaxation stops, often at its first step in the second functional, once it is predicted to gain under 4 meV more in the first or 8 meV in the second, and that gain is counted. One that runs out of steps may have up to 50 meV left. The size correction (after Kumagai and Oba) uses a static permittivity of 8.5 to 8.6 by axis. Of three sites it is on the one that is lowest at a charge of +2, by 0.06 and 0.10 eV in PBEsol. Its other charges were started only there, and on another site its levels may differ. Of the eight sites that S has, only three were calculated.", "VASP then ran HSE06 on five of the defect's structures and on the perfect cell, with the atoms held. Those are the states that were stable in r²SCAN or might become so, and the hybrid hasn't tested any other charge. The valence-band top is the perfect cell's highest level, moved by r²SCAN's step from its k-point to the true top, and the gap of 3.4 eV is HSE06's by our DFT code.", "As the Fermi level rises through the gap, the defect's charge goes from +2 to 0, then −2. (+2/0) lies 1.57 eV above the valence-band top and 1.81 eV below the conduction-band bottom. It takes more than one electron at once (negative U), and there the charge +1 lies 0.43 eV higher. (0/−2) lies 3.13 eV above the valence-band top and 0.26 eV below the conduction-band bottom. It takes more than one electron at once, but there the charge −1 lies 0.00 eV higher, so near that a negative U isn't shown.", "Counting from the valence-band top, the study from r²SCAN's energies, in the same gap, has (+2/0) at 1.61 eV; (0/−2) at 2.98 eV.", "At a charge of +2, its 4 nearest Zn (at first 2.33 Å away) move about 0.6 Å outwards. At a charge of 0, its 4 nearest Zn (at first 2.33 Å away) move by up to 0.5 Å outwards and 0.5 Å inwards. At a charge of −2, its 4 nearest Zn (at first 2.33 Å away) move about 0.5 Å inwards.", "That near the conduction-band bottom, and at so high a charge, (0/−2) may not lie in the gap at all, given the error of the correction for the cell's size.", "HSE06 often makes so wide a gap too narrow, by a few tenths of an eV or, in the widest, by over 2 eV, so levels may lie further from one edge or both than is given, and one just inside the true gap may be missed.", "Another form of this crystal is 1 meV per atom lower, so this one may be unstable to a distortion that this supercell can't hold."]}, "run_times": {"this_property": ["Our DFT code, r²SCAN single point (16 atoms, 36 k-points): 10 s on 4 vCPUs (AMD EPYC).", "Our DFT code, HSE06 single point (16 atoms, 36 k-points): 42 s on 16 vCPUs (AMD EPYC).", "Our DFT code, r²SCAN single point with band energies (16 atoms, 144 k-points, bands at 4 k-points): 22 s on 4 vCPUs (AMD EPYC).", "Our DFT code, r²SCAN DFPT Γ-point phonons, permittivity and Born charges with their ground state (16 atoms, 98 k-points, further k-points of its own for the field's response): 89 s on 16 vCPUs (AMD EPYC).", "pydefect, finite-size charge corrections, 20 runs: 2 to 3 s each on 4 vCPUs (AMD EPYC), summing to 48 s.", "Its runs, timed or not, include those on the perfect crystal, and the semilocal search for the defect's structures."]}}